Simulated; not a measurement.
{"reaction": "SnF4(PMe3) → SnF4 + PMe3", "what": "Loss of PMe3 from tetrafluoro(trimethylphosphine)tin as a neutral molecule, in the gas", "ligands": {"PMe3": "trimethylphosphine"}, "about": "Each species is calculated as one uncharged molecule in vacuum, in its lowest form found, whatever its form in a real solid, liquid or vapour. Molecules are chosen to fill series, and some have never been made.", "series": ["Loss of PMe3 from MF4(PMe3) as a neutral molecule, in the gas", "Loss of L from SnF4L as a neutral molecule, in the gas"], "method": {"program": "The DFT code, in Gaussian basis sets, with all electrons and scalar relativity (X2C).", "structures": "Shapes, conformers and spins were searched with the learned potential OrbMol-v2. The lowest few of each spin were then relaxed in PBE0-D3(BJ), which also gave the harmonic vibrations. That used x2c-TZVPPall on C and H, and the energies' basis on other atoms.", "energies": "Single points on those structures, each with a search for lower electronic states, in x2c-TZVPPall (quadruple zeta from K on) with added diffuse functions, and with no counterpoise correction. Open shells are unrestricted, and so is a singlet where that lowers it. Each species has the spin that is lowest in ωB97M-V, which is the main method. ωB97M(2) is a double hybrid.", "CCSD(T)": "On restricted Hartree–Fock orbitals, in x2c-TZVPPall, plus MP2's change on going to x2c-QZVPPall with added diffuse functions. Hf to Hg instead have cc-pwCVTZ-PP and cc-pwCVQZ-PP, with core potentials. The valence is correlated, with any shells just under it, and the rest is frozen. It isn't extrapolated to a complete basis.", "thermal_terms": "An ideal gas at 1 bar, of rigid rotors with PBE0-D3(BJ)'s unscaled harmonic vibrations. The entropy of modes under about 100 cm⁻¹ is damped by Grimme's formula. Only one conformer counts, so entropies and free energies of floppy molecules are rough. All the methods share these terms, and the spin–orbit shift.", "charges_and_bond_orders": "Intrinsic charges and spin populations come from the DFT code's own form of intrinsic atomic orbitals, and bond orders are Wiberg–Mayer indices in similar orbitals.", "spin_orbit_coupling": "Its shift is that of self-consistent two-component PBE0, in a triple-zeta basis with spin–orbit core potentials on heavy atoms. A light degenerate radical has its first-order lowering instead, and a free F, Cl or Br atom has its hydride's shift plus that lowering (an atom's from the DFT code's built-in PBE atom)."}, "check_against_measurements": "This reaction counts as unchecked, as the check had too few cases like it. On 25 measured binding enthalpies of neutral ligands (mostly CO on transition metals, and amines and ethers on group 13), ωB97M-V is off by a mean of 13 kJ/mol (12%), and misses the marks that were set beforehand.", "check_of_the_search": "Of 139 random reactions that were searched again, with 2.5 times the effort and other random starts, 0 of 263 species and 2 of 32 saddles came out over 4 kJ/mol lower. The largest fall in a barrier was 41 kJ/mol (13%). The reaction enthalpies moved by a mean of 0.1 kJ/mol (0.04%). That leaves out 1 whose repeat hadn't ended.", "products_less_reactants": {"enthalpy_at_298_K_kJ_per_mol": {"ωB97M-V": 129.9, "PBE0-D3(BJ)": 140.0, "r²SCAN-D4": 142.9, "ωB97M(2)": 129.2, "CCSD(T)": 125.2}, "agreement": "The 5 values agree on its sign. They span 18 kJ/mol, or 14% of ωB97M-V's.", "its_parts_kJ_per_mol": {"ωB97M-V electronic energy": 136.7, "spin–orbit shift": 0.0, "PBE0-D3(BJ) zero-point energy": -5.1, "heating to 298 K": -1.8}, "PBE0-D3(BJ)_entropy_at_298_K_J_per_mol_K": 151, "ωB97M-V_Gibbs_energy_at_1_bar_kJ_per_mol": {"298 K": 85, "500 K": 52, "700 K": 18}, "D3(BJ)_dispersion's_part_of_PBE0's_value_kJ_per_mol": 16.2}, "the_broken_bond_in_PBE0-D3(BJ)": {"ligand": "PMe3", "distances_Å": {"Sn–P": 2.578}, "bond_order": 0.59, "relaxed_force_constant_N_per_m": 110, "ligand's_intrinsic_charge_e": 0.5, "ligand's_Bader_charge_e": 0.38, "electronic_energy_to_part_the_unrelaxed_fragments_kJ_per_mol": 229, "their_relaxation_afterwards_kJ_per_mol": {"the rest": -58, "the ligand": -24}}, "ceilings_on_the_rate": {"method": "A rough ceiling, as no path was searched: the equilibrium constant, times the rate at which the two products would rejoin if every collision of hard spheres 5 Å across did so, and at most kT/h. A barrier to rejoining, a change of spin or the need to line up makes the real rate lower, perhaps by powers of ten. It's the forward rate alone, in the high-pressure limit, so a small molecule at a reactor's pressure can be far slower, and a surface far faster. The rates aren't checked against measurements, and an error of 10 kJ/mol changes one 8-fold at 300 °C. The methods share their entropies, whose error can be tenfold too, and isn't in the spread.", "200 °C": {"log10_of_the_rate_per_s": {"ωB97M-V": 3.5, "PBE0-D3(BJ)": 2.4, "r²SCAN-D4": 2.1, "ωB97M(2)": 3.6, "CCSD(T)": 4.0}, "spread_across_methods_in_powers_of_ten": 1.9, "in_ωB97M-V": {"set_by": "the products' parting", "ΔH_kJ_per_mol": 127, "log10_of_the_prefactor_of_exp(−ΔH/RT)_per_s": 17.6}}, "300 °C": {"log10_of_the_rate_per_s": {"ωB97M-V": 6.1, "PBE0-D3(BJ)": 5.2, "r²SCAN-D4": 4.9, "ωB97M(2)": 6.1, "CCSD(T)": 6.5}, "spread_across_methods_in_powers_of_ten": 1.6, "in_ωB97M-V": {"set_by": "the products' parting", "ΔH_kJ_per_mol": 125, "log10_of_the_prefactor_of_exp(−ΔH/RT)_per_s": 17.5}}, "400 °C": {"log10_of_the_rate_per_s": {"ωB97M-V": 7.9, "PBE0-D3(BJ)": 7.1, "r²SCAN-D4": 6.9, "ωB97M(2)": 7.9, "CCSD(T)": 8.2}, "spread_across_methods_in_powers_of_ten": 1.4, "in_ωB97M-V": {"set_by": "the products' parting", "ΔH_kJ_per_mol": 124, "log10_of_the_prefactor_of_exp(−ΔH/RT)_per_s": 17.5}}}, "species": [{"species": "SnF4(PMe3)", "name": "tetrafluoro(trimethylphosphine)tin", "formula": "C3H9F4PSn", "spin": "singlet", "starts_relaxed": {"by the learned potential": 40, "by DFT, until clearly higher": 2}, "in_PBE0-D3(BJ)": {"bonds_to_the_centre": [{"ligand": "F", "count": 3, "distances_Å": {"Sn–F": 1.933}, "bond_order": 0.54, "relaxed_force_constant_N_per_m": 305, "ligand's_intrinsic_charge_e": -0.62}, {"ligand": "F", "count": 1, "distances_Å": {"Sn–F": 1.897}, "bond_order": 0.62, "relaxed_force_constant_N_per_m": 395, "ligand's_intrinsic_charge_e": -0.58}, {"ligand": "PMe3", "count": 1, "distances_Å": {"Sn–P": 2.578}, "bond_order": 0.59, "relaxed_force_constant_N_per_m": 110, "ligand's_intrinsic_charge_e": 0.5}], "angles_degrees": {"F–Sn–F": [96, 119], "F–Sn–P": [84, 180]}, "centre's_charge_e": {"intrinsic": 1.96, "Bader": 2.56}, "dipole_moment_D": 9.22, "highest_filled_level_eV": -8.48, "orbital_gap_eV": 6.95, "zero_point_energy_kJ_per_mol": 321.6, "entropy_at_298_K_J_per_mol_K": 489, "strongest_harmonic_infrared_bands_[cm⁻¹,km/mol]": [[219, 115], [604, 200], [644, 115], [974, 68], [985, 80]], "atoms_Å": "Sn 0.000 0.000 0.000; F 1.047 -1.558 0.463; F -0.200 0.643 1.774; F -1.888 -0.215 -0.354; F 0.905 1.564 -0.687; C 2.008 -0.973 -2.892; P 0.271 -0.875 -2.410; C -0.555 0.196 -3.605; C -0.429 -2.528 -2.601; H 2.111 -1.345 -3.913; H 2.450 0.020 -2.815; H 2.526 -1.640 -2.203; H -1.615 0.249 -3.354; H -0.129 1.196 -3.532; H -0.434 -0.185 -4.621; H -1.488 -2.491 -2.344; H 0.074 -3.204 -1.909; H -0.309 -2.889 -3.624"}}, {"species": "SnF4", "name": "tin tetrafluoride", "formula": "F4Sn", "spin": "singlet", "starts_relaxed": {"by the learned potential": 16, "by DFT, until clearly higher": 3}, "in_PBE0-D3(BJ)": {"bonds_to_the_centre": [{"ligand": "F", "count": 4, "distances_Å": {"Sn–F": 1.878}, "bond_order": 0.66, "relaxed_force_constant_N_per_m": 445, "ligand's_intrinsic_charge_e": -0.56}], "angles_degrees": {"F–Sn–F": [109, 110]}, "centre's_charge_e": {"intrinsic": 2.25, "Bader": 2.73}, "dipole_moment_D": 0.01, "highest_filled_level_eV": -12.44, "orbital_gap_eV": 8.8, "zero_point_energy_kJ_per_mol": 21.2, "entropy_at_298_K_J_per_mol_K": 325, "strongest_harmonic_infrared_bands_[cm⁻¹,km/mol]": [[183, 129], [686, 277]], "atoms_Å": "Sn 0.000 0.000 0.000; F -1.340 -0.125 -1.311; F -0.674 0.909 1.499; F 1.472 0.939 -0.695; F 0.541 -1.726 0.506"}}, {"species": "PMe3", "name": "trimethylphosphine", "formula": "C3H9P", "smiles": "CP(C)C", "spin": "singlet"}], "run_times": ["search over shapes, conformers and spins, with the learned potential OrbMol-v2, 3 runs (5 to 18 atoms): 16 to 147 s each on 4 vCPUs (AMD EPYC).", "PBE0-D3(BJ) relaxations and vibrations, in the DFT code (18 atoms): 320 s on 8 vCPUs (AMD EPYC).", "single points in four functionals, with PBE0's charges and bond orders, in the DFT code (18 atoms): 155 s on 8 vCPUs (AMD EPYC).", "PBE0-D3(BJ) relaxations and vibrations, in the DFT code, 2 runs (5 to 13 atoms): 23 to 173 s each on 4 vCPUs (AMD EPYC).", "single points in four functionals, with PBE0's charges and bond orders, in the DFT code, 2 runs (5 to 13 atoms): 56 to 57 s each on 4 vCPUs (AMD EPYC).", "PBE0 single points without and with spin–orbit coupling, in the DFT code (18 atoms): 22 s on 8 vCPUs (AMD EPYC).", "CCSD(T) in a triple-zeta basis, and MP2 in a quadruple-zeta one, in the DFT code (18 atoms): 403 s on 32 vCPUs (AMD EPYC).", "PBE0 single points without and with spin–orbit coupling, in the DFT code, 2 runs (5 to 13 atoms): 5 to 9 s each on 4 vCPUs (AMD EPYC).", "CCSD(T) in a triple-zeta basis, and MP2 in a quadruple-zeta one, in the DFT code (5 atoms): 23 s on 8 vCPUs (AMD EPYC).", "CCSD(T) in a triple-zeta basis, and MP2 in a quadruple-zeta one, in the DFT code (13 atoms): 18 s on 16 vCPUs (AMD EPYC).", "PBE0-D3(BJ) single points of the two unrelaxed fragments, in the DFT code (5 atoms): 13 s on 4 vCPUs (AMD EPYC)."]}